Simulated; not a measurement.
{"formula": "PtAu3Zn8", "space_group": "Fmmm", "property": "optical response and colour of a metal", "method": {"name": "r²SCAN", "program": "dft", "known_error": "In our tests on 21 metals, its reflectance near 633 nm missed the measured one by 4 percentage points in the median, but by 19 to 28 in copper, TiN and AuAl₂, and in an earlier test by 38 in VN."}, "notes": ["The spectrum is that of independent particles, without local fields or spin–orbit coupling. The free electrons' damping isn't calculated, but taken as 0.1 eV. The transitions between bands are smeared by 0.1 eV, and their lifetimes, which would smooth peaks and dips, are left out.", "A reflectance is a flat surface's at normal incidence, and the colour is that of its mirror reflection in daylight. They and ε are means over polarisations. The film is free-standing and has that mean ε, and the sunlight is AM1.5G. The sphere is far smaller than the wavelength, and a value for a range is a mean over photon energy.", "r²SCAN puts the filled d bands of Au too high, so any transitions from them begin too low, in a true metal by some tenths of an eV.", "The lowest plasmon is taken as the first energy at which ε₁ rises through zero with an ε₂ under 2, or under 5 if that zero is sharp. The strongest peak of energy loss can lie far higher. Over 8 eV ε₁ often grazes zero, so the plasmon can be many eV wide, and another zero could have counted. Its energy hasn't been tested against measurement."], "structure": {"cell": {"a": 7.026, "b": 8.746, "c": 13.445}, "sites": [["Pt", "4a", 0, 0, 0], ["Au", "4b", 0, 0, 0.5], ["Au", "8f", 0.25, 0.25, 0.25], ["Zn", "16m", 0, 0.2459, 0.1027], ["Zn", "16n", 0.2437, 0, 0.1427]], "relaxed_in": "r²SCAN", "starting_structure": "a calculated one from the Alexandria database"}, "values": {"unscreened_plasma_energy_of_free_electrons_eV": 7.47, "least_unscreened_plasma_energy_over_polarisations_eV": 6.33, "polarisation_of_plasmon_and_onset": "along c", "lowest_plasmon_eV": 11.51, "interband_onset_eV": null, "reflectance_percent": {"450 nm": 73, "550 nm": 77, "633 nm": 79, "650 nm": 79}, "permittivity_at_633_nm": {"ε1": -18, "ε2": 12}, "interband_ε2": {"0.5 eV": 40, "0.75 eV": 37, "1 eV": 25, "1.25 eV": 22, "1.5 eV": 18, "2 eV": 11, "3 eV": 5.8, "5 eV": 4.4}, "plasmonic_quality_−ε1/ε2_at_633_nm": 1.5, "colour_CIELAB": {"L*": 90, "a*": -1, "b*": 4, "C*": 4}, "sunlight_absorbed_by_an_opaque_piece_percent": 20, "daylight_through_a_10_nm_film_percent": 29, "width_of_hyperbolic_range_eV": 0.0, "absorption_of_a_small_sphere_in_water_um2_per_um3": {"400 to 700 nm": 18, "700 to 1350 nm": 2.6}, "mean_interband_ε2_from_800_to_2500_nm": 27}, "ground_state": {"method": "r²SCAN", "program": "dft", "energy_above_hull_meV_per_atom": 49, "magnetic_order": "none"}, "notes_on_the_results": {"notes": ["The free electrons' plasma energy is 7.47 eV (6.3 along a, 7.8 along b and 8.1 along c). The plasmon is given for light polarised along c, where the crystal conducts best. With the transitions between bands, the lowest plasmon lies at 11.51 eV, where that polarisation's ε₁ rises through zero and ε₂, with the free electrons' part, is 1.5.", "For light polarised along c, the ε₂ of the transitions between bands is already over 1 at 0.3 eV, the lowest energy that is looked at, so no onset is given. A clear window, in which it stays under 1 just above the plasmon, is looked for only where the plasmon lies under 5 eV.", "At 633 nm, by axis, ε is −7.0 + 19i along a, −25 + 7.5i along b and −21 + 8.6i along c. Depending on the polarisation, it reflects 61% along a, 90% along b and 86% along c, a contrast of 28 points by the unrounded values.", "The absorption of a small sphere of it in water has no strong, clear peak between 0.5 and 5 eV, but rises to 109 μm² per μm³ by 5 eV. The sphere's plasmon needs ε₁ near −3.5 and a small ε₂."]}, "run_times": {"this_property": ["r²SCAN single point with independent-particle optics (12 atoms, 288 k-points, 144-point k-mesh for the optics, 155 bands, k·p interpolation between the k-points): 4.4 min on 4 vCPUs (Intel Xeon)."]}}